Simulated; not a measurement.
{"formula": "Y2Zn2Sn", "space_group": "P4/mbm", "property": "relaxed structure and formation energy", "method": {"name": "r²SCAN", "program": "dft", "known_error": "On alloys and other crystals with few anions or none in our tests, it missed measured formation enthalpies by 0.05 eV per atom and volumes by 1.5% on average. Its competing phases and elements may have used any of our builds. Put on one zero, their energies agreed within 0.13 meV per atom in nine of ten, but about one magnetic run in fifty ended in another state."}, "notes": ["A learned potential took the relaxation's first steps, and DFT finished it. No distortion of lower symmetry was looked for, except any that an order of spins or orbitals brings, so the crystal may be unstable against one.", "The values with spin–orbit coupling rest on a further run, with no atom moved. All the others leave it out.", "The hull is built from a list of measured and predicted phases of these elements, in the same method. Most of those were relaxed by a learned potential and then loosely by DFT, which in a few left the potential's cell as it was.", "In our tests the cohesive energies of 22 transition metals missed by 0.4 eV per atom on average, and a compound carries its elements' errors in proportion.", "The states at the Fermi level are averaged over about 0.1 eV.", "The formation energy is relative to hcp Y (ferromagnetic in r²SCAN, unlike the real metal; the moments lower that metal by about 40 meV per Y atom), hcp Zn and grey Sn.", "Our list of phases has no other structure of this formula, so none was compared.", "r²SCAN puts grey tin, the reference for Sn, about 0.1 eV per atom too far below white tin, the metal (against the real difference in Mehl et al., arXiv:2010.07168). So a metal's formation energy can be about 0.1 eV too high for each Sn atom, as our fit to measured intermetallics also finds, with a wide scatter. That changes its energy above the hull only where elemental Sn is a competing phase."], "values": {"formation_energy_eV_per_atom": -0.589, "energy_above_hull_meV_per_atom": 44, "cohesive_energy_eV_per_atom": 3.48, "band_gap_eV": 0.0, "states_at_fermi_level_per_eV_per_atom": 0.31, "unenhanced_sommerfeld_coefficient_mJ_per_K2_per_mol_of_atoms": 0.73, "density_g_per_cm3": 6.3, "volume_Å3_per_atom": 22.54, "magnetic_order": "none", "formation_energy_with_spin_orbit_eV_per_atom": -0.59, "band_gap_with_spin_orbit_eV": 0.0, "states_at_fermi_level_with_spin_orbit_per_eV_per_atom": 0.31, "dimensions_of_bonding": 3, "is_polar": false, "nearest_neighbours_Å": {"Zn–Zn": 2.46, "Zn–Sn": 2.82, "Y–Zn": 3.04}, "neighbours": {"Y": "6 Zn (2 at 3.04 and 4 at 3.08 Å), 4 Sn at 3.45 Å and 5 Y (1 at 3.45 and 4 at 3.72 Å)", "Zn": "1 Zn at 2.46 Å, 2 Sn at 2.82 Å and 6 Y (2 at 3.04 and 4 at 3.08 Å)", "Sn": "4 Zn at 2.82 Å and 8 Y at 3.45 Å [cuboctahedron]"}, "lowest_mixture_of_other_formulas": [{"formula": "Y5Sn4", "space_group": "Pnma", "share_of_atoms": 0.386, "formation_energy_eV_per_atom": -0.891, "structure_is_from": "the Materials Project"}, {"formula": "YZn2", "space_group": "Imma", "share_of_atoms": 0.386, "formation_energy_eV_per_atom": -0.453, "structure_is_by_analogy": true}, {"formula": "Y2Zn5Sn", "space_group": "Cmcm", "share_of_atoms": 0.229, "formation_energy_eV_per_atom": -0.502, "structure_is_by_analogy": true}], "energy_above_that_mixture_meV_per_atom": 44}, "structure": {"cell": {"a": 7.106, "c": 4.464}, "sites": [["Y", "4g", 0.1719, 0.6719, 0], ["Zn", "4h", 0.3776, 0.8776, 0.5], ["Sn", "2b", 0, 0, 0.5]], "relaxed_in": "r²SCAN", "before_relaxation": {"source": "a calculated one from the Alexandria database", "space_group": "P4/mbm", "cell": {"a": 7.149, "c": 4.481}, "sites": [["Y", "4g", 0.1722, 0.6722, 0], ["Zn", "4h", 0.377, 0.877, 0.5], ["Sn", "2b", 0, 0, 0.5]]}}, "notes_on_the_results": {"notes": ["No lower state came from starting with parallel spins."]}, "run_times": {"relaxation_and_ground_state": ["The learned potential PET-MAD, first guess at the structure, which DFT may not use (10 atoms): 12 s on 4 vCPUs (AMD EPYC).", "r²SCAN single point, 5 runs (10 atoms): from 16 s (144 k-points, light settings) to 28 s (144 k-points, spin-polarised, light settings) on 4 vCPUs (Intel Xeon), summing to 99 s.", "r²SCAN relaxation (10 atoms, 160 k-points, 4 steps): 25 s on 4 vCPUs (Intel Xeon).", "r²SCAN single point with band energies (10 atoms, 192 k-points, bands at 118 k-points): 10 s on 16 vCPUs (Intel Xeon).", "r²SCAN single point with density of states (10 atoms, 108 k-points, 864-point k-mesh for the density of states): 31 s on 4 vCPUs (Intel Xeon).", "r²SCAN+SOC single point with density of states (10 atoms, 108 k-points, 864-point k-mesh for the density of states): 28 s on 16 vCPUs (Intel Xeon).", "Together these used 21 vCPU-minutes."]}}